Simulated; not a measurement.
{"formula": "SrAg2SiSe2S2", "space_group": "C2", "property": "spin–orbit splittings at the band edges", "method": {"name": "r²SCAN with spin–orbit coupling", "program": "dft", "known_error": "In our tests on 11 semiconductors with no atom heavier than tellurium, r²SCAN's split-off energies were typically 5% under the measured ones (in Carrier and Wei, arXiv:cond-mat/0403409), while its gaps are usually too narrow, and its spin splittings have had only one test against measurement (Sakano et al., arXiv:1205.3005)."}, "notes": ["The bands, and so the gap, were made self-consistent with spin–orbit coupling, with no atom moved.", "Coordinates of k are in the reciprocal axes of the conventional cell.", "The remaining notes are on the crystal's structure and ground state.", "r²SCAN puts Cu's and Ag's filled d levels too high, so such a compound's gap is typically 0.6 to 1.1 eV too narrow, and can close."], "values": {"r²SCAN_gap_without_the_coupling_eV": 0.89, "r²SCAN_gap_with_the_coupling_eV": 0.88, "valence_top_at": "zone-boundary point k = (0, 1, 0)", "conduction_bottom_at": "Γ", "valence_spin_splitting_meV": 0, "valence_spin_splitting_coefficient_α_eV_Å": "under 0.05", "conduction_spin_splitting_meV": 0, "conduction_spin_splitting_coefficient_α_eV_Å": 0.07}, "structure": {"cell": {"a": 9.735, "b": 7.783, "c": 6.903, "beta": 133.85}, "sites": [["Ag", "2a", 0, 0, 0], ["Ag", "2a", 0, 0.3884, 0], ["Sr", "2b", 0, 0.6792, 0.5], ["Si", "2b", 0, 0.166, 0.5], ["Se", "4c", 0.1918, 0.3345, 0.8758], ["S", "4c", 0.1792, 0.0143, 0.4949]], "relaxed_in": "r²SCAN", "starting_structure": "a calculated one from the Open Quantum Materials Database"}, "ground_state": {"method": "r²SCAN", "program": "dft", "energy_above_hull_meV_per_atom": 22, "magnetic_order": "none"}, "notes_on_the_results": {"notes": ["Without the coupling, neither edge is a threefold level that lies clear of the other bands, so no split-off energy is given.", "Spins at the valence edge: the band's two branches lie within 1 meV of each other. Near the zone-boundary point k = (0, 1, 0) they have no splitting that is linear in k, or one with a coefficient under 0.05 eV Å. The fit gives about 0.034, which is too small to be resolved here.", "Spins at the conduction edge: the band's two branches lie within 1 meV of each other. Near Γ they part by 2αk, with a linear coefficient α of 0.07 eV Å along [1 0 −1] and next to nothing across it. The spins keep mostly to one axis, roughly along [1 0 2]. Their component along it makes up 98% of their squared length, with each direction of k weighted by its splitting squared. Rashba's pattern makes up 48% of the spins' squared length, with the same weights."]}, "run_times": {"this_property": ["r²SCAN+SOC single point with band energies (8 atoms, 100 k-points, with a search for the band edges over many further k-points): 34 s on 16 vCPUs (AMD EPYC)."]}}